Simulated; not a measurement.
{"formula": "La2PdPtSi4", "space_group": "Amm2", "property": "orbital make-up of the electronic states", "method": {"name": "r²SCAN, with Löwdin's projections of the states", "program": "our DFT code", "known_error": "In our tests on 61 crystals, our DFT code and VASP agreed within 0.05 eV on a centre and 1 point on a share nine times in ten, but another choice of orbitals often changes a share by 10 to 60% of itself, and typically moves a centre by 0.1 eV, or by 0.3 for an early metal's d and 0.7 for a metal's p."}, "notes": ["Our DFT code projects the states on free atoms' orbitals, made orthogonal by Löwdin's method, and our own script averages over energy, so counts and shares are approximate.", "A shell's centre is the mean energy of the middle 80% of its filled states, over all its element's atoms, and its marks are the means around their 10% and 90% points. Its count includes its share of the bonds, so a formally empty shell has one too.", "Energies are from the Fermi level, and states are counted down to −12 eV, or −17 for La 5d and Si 3p. A shell may have gaps between its marks, so its centre is a mean and needn't be a level. Weight in a distant band can pull a mark far out, and the centre too.", "Densities of states are of both spins, and are converged to about 5%, except beside narrow peaks and in dips. Those at the Fermi level are averaged over about 0.1 eV, so beside a steep edge they take in its tail.", "The rest of the states lies in shells that aren't named, such as most elements' outer s, or in no orbital, as between the atoms. Most metals' empty p shells aren't projected on, so their neighbours' counts and shares take in part of that weight.", "The d shell of La is wide enough to take in part of the neighbours' states, so its weight in the filled states and at the Fermi level can be too high.", "The f shell of La is empty in the free atom, so its count is mixed in from other states, and its weight in the filled states and at the Fermi level depends much on the projection.", "These states are calculated without spin–orbit coupling, which would split Pt 5d."], "structure": {"cell": {"a": 4.257, "b": 4.355, "c": 16.999}, "sites": [["La", "2a", 0, 0, 0], ["La", "2b", 0.5, 0, 0.2113], ["Pd", "2a", 0, 0, 0.7854], ["Pt", "2b", 0.5, 0, 0.4247], ["Si", "2a", 0, 0, 0.3545], ["Si", "2a", 0, 0, 0.6405], ["Si", "2b", 0.5, 0, 0.5682], ["Si", "2b", 0.5, 0, 0.856]], "relaxed_in": "r²SCAN", "starting_structure": "a calculated one from the Open Quantum Materials Database"}, "values": {"filled_shells": {"La 5d": {"electrons_per_atom": 2.3, "centre_eV": -2.64, "lower_mark_eV": -8.1, "upper_mark_eV": -0.4}, "La 4f": {"electrons_per_atom": 0.2, "centre_eV": -1.9, "lower_mark_eV": -5.9, "upper_mark_eV": -0.2}, "Pd 4d": {"electrons_per_atom": 9.2, "centre_eV": -4.27, "lower_mark_eV": -5.9, "upper_mark_eV": -2.5}, "Pt 5d": {"electrons_per_atom": 8.9, "centre_eV": -4.5, "lower_mark_eV": -6.5, "upper_mark_eV": -2.3}, "Si 3p": {"electrons_per_atom": 2.8, "centre_eV": -3.39, "lower_mark_eV": -7.4, "upper_mark_eV": -0.8}}, "states_at_the_fermi_level_per_eV_per_atom": 0.35, "mean_states_per_eV_per_atom_in_ranges_from_the_fermi_level": {"−1.5 to 0 eV": 0.51, "−0.3 to 0 eV": 0.4, "0 to 0.3 eV": 0.33, "0 to 1.5 eV": 0.32}, "shares_at_the_fermi_level_percent": {"Si 3p": 35, "La 5d": 32, "Pd 4d": 7, "Pt 5d": 6, "La 4f": 6, "the rest": 14}, "states_at_the_fermi_level_per_eV_per_atom_of_its_element": {"La 5d": 0.46, "La 4f": 0.086, "Pd 4d": 0.19, "Pt 5d": 0.18, "Si 3p": 0.25}}, "ground_state": {"method": "r²SCAN", "program": "our DFT code", "energy_above_hull_meV_per_atom": 11, "magnetic_order": "none"}, "notes_on_the_results": {"notes": ["Within 1.5 eV of the Fermi level the density of states, per eV and atom and averaged over about 0.1 eV, is highest (0.62) at −1.20 eV. It stays above half of that from −2.58 to +0.23 eV, which reaches beyond those 1.5 eV. Within 1.5 eV of the Fermi level it is lowest (0.26) at +0.45 eV."]}, "run_times": {"this_property": ["Our DFT code, r²SCAN single point with density of states (8 atoms, 648 k-points, 16×16×16 k-mesh for the density of states): 42 s on 16 vCPUs (AMD EPYC)."]}}